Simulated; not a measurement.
{"formula": "CaTiO3", "space_group": "Pnma", "property": "point defect", "of": {"defect": "La on Ca's site"}, "method": {"name": "r²SCAN supercell at one k-point, searched from several starting structures in PBEsol, corrected for its size, and set against HSE06's band edges", "program": "VASP 6.6.1, with our DFT code for the band edges and the permittivity, and pydefect 0.10.1 for the correction", "known_error": "Twenty donors' levels were 0.15 eV from measured ones on average, but the seven deeper than 0.1 eV were 0.4 off and the worst 1.4; formation energies were 0.5 eV off for Schottky and Frenkel pairs, nearly all in halides, and a like calculation of neutral oxygen vacancies was 0.8 eV off."}, "notes": ["Charges from +2 to −1 were calculated, in a supercell of 80 atoms whose images lie 10.7 Å apart. There, at one mean-value k-point, away from Γ, VASP relaxed ten defect structures with PBEsol, and then, with r²SCAN, the best at each charge that the defect held. A relaxation stops, often at its first step in the second functional, once it is predicted to gain under 4 meV more in the first or 8 meV in the second, and that gain is counted. One that runs out of steps may have up to 50 meV left. The size correction (after Kumagai and Oba) uses a static permittivity taken as over 200. In our DFT code's perturbation theory with r²SCAN a polar vibration is imaginary, at 34i cm⁻¹, so the crystal has no static permittivity of its own, and that vibration is taken as real and very soft.", "Only the nearest neighbours are listed, so longer bonds may be left out. In such a compound of Ti, HSE06's gap may be too wide as well as too narrow, and the levels' depths err with it. The edges' error also passes into the formation energies of charged states, and of those with a shallow or localised carrier.", "The remaining notes are on the crystal's structure and ground state.", "The gap in r²SCAN is typically 20 to 30% too narrow, by our tests."], "caution": "Some of these results are doubtful; see the notes after them.", "values": {"host_band_gap_eV": 3.92, "stable_charges": [1, 0], "further_charges_may_be_stable": true, "transition_levels": [{"charges": "+1/0", "above_valence_band_eV": 3.92, "below_conduction_band_eV": 0.0, "kind": "shallow donor"}], "formation_energy_with_fermi_level_at_valence_band_top_eV": {"+1": -3.72, "0": 0.2}, "formation_energy_with_fermi_level_in_mid_gap_eV": -1.76, "growth_for_these_energies": {"favours_the_defect": "most", "chemical_potentials_from_elements_at_0_K_eV": {"La": -3.37, "Ca": -2.5}, "in_equilibrium_with": ["solid Ca₉LaTi₁₀O₃₀ from the Materials Project"]}}, "structure": {"cell": {"a": 5.451, "b": 7.624, "c": 5.362}, "sites": [["Ca", "4c", 0.042, 0.25, 0.4913], ["Ti", "4a", 0, 0, 0], ["O", "4c", 0.481, 0.25, 0.5768], ["O", "8d", 0.21, 0.5403, 0.7094]], "relaxed_in": "r²SCAN", "starting_structure": "a measured one from the Crystallography Open Database"}, "ground_state": {"method": "r²SCAN", "program": "our DFT code", "energy_above_hull_meV_per_atom": 0, "magnetic_order": "none"}, "notes_on_the_results": {"notes": ["By its imaginary polar vibration the perfect crystal would distort at 0 K, and these numbers are for the undistorted form.", "Aligned by the mean electrostatic potential, HSE06's valence-band top lies 0.67 eV below r²SCAN's, and its conduction-band bottom 0.44 eV above r²SCAN's, whose gap is 2.81 eV with the supercell's settings. Unless it is said below, a deep level stays put while those edges move, so its depth changes by that edge's shift.", "The level (+1/0) is shallow: no deeper state of its electron was found by a search that began in PBEsol, and a hydrogen-like model with a calculated band mass of 0.87 free-electron masses binds it by under 0.01 eV.", "At a charge of +1, it has 8 O at 2.38 to 2.67 Å, where Ca had 8 O at 2.34 to 2.67 Å.", "Where La has a partly filled d or f shell, its levels are less sure, since r²SCAN misplaces such a shell. At a charge of −1 the extra electrons spread widely from each of the search's usual starting structures that settled in PBEsol, whose conduction band lies too low. So four distorted starting structures were relaxed again at a k-point where that band lies 0.23 eV higher. None gave a settled structure with those electrons localised in the gap. A DX centre isn't ruled out.", "O₂ is taken as no richer than at 1000 K and 1 bar, and all else is at 0 K. With the Fermi level less than 3.72 eV above the valence-band top its energy is below zero, so it would form until it had pushed the Fermi level back."]}, "run_times": {"this_property": ["Our DFT code, r²SCAN single point (20 atoms, 36 k-points): 8 s on 4 vCPUs (AMD EPYC).", "Our DFT code, HSE06 single point with band energies (20 atoms, 54 k-points, bands at 3 k-points): 67 s on 16 vCPUs (AMD EPYC).", "Our DFT code, r²SCAN single point with band energies (20 atoms, 96 k-points, bands at 4 k-points): 17 s on 4 vCPUs (AMD EPYC).", "Our DFT code, r²SCAN DFPT Γ-point phonons, permittivity and Born charges with their ground state (20 atoms, 72 k-points, further k-points of its own for the field's response): 75 s on 16 vCPUs (AMD EPYC).", "Our DFT code, r²SCAN DFPT Γ-point phonons with their ground state (20 atoms, 280 k-points): 2.1 min on 16 vCPUs (AMD EPYC).", "pydefect, finite-size charge corrections, 12 runs: 1 to 3 s each on 4 vCPUs, summing to 25 s.", "Its runs, timed or not, include those on the perfect crystal, and any on an element, but not those behind its hull of competing phases."]}}